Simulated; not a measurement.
{"formula": "Cr6RuSi", "space_group": "Pm-3", "property": "Mössbauer parameters", "of": {"nucleus": "99Ru"}, "method": {"name": "r²SCAN", "program": "dft", "known_error": "In our tests its isomer shifts missed 11 measured ones by 0.06 mm/s on average, of a range of 1.9."}, "notes": ["The parameters are for atoms at rest. Velocities are for the γ ray of 89.4 keV. The coupling is eQVzz, for the excited level's tabulated quadrupole moment Q of +231 mb (Stone, IAEA, INDC(NDS)-0833, 2021).", "The hyperfine field rests on the calculated magnetic order, leaves out its orbital and dipolar parts, which can be as large, and isn't given as a value. In our tests on two oxides, with parallel spins, it was 0.9 and 2.9 times the measured one.", "The isomer shift is against Ru metal, from the density at the nucleus by a straight line that is fitted to the measured shifts of 11 sites. Four of those are complex ions, which we calculated in salts of our own choice. We haven't compared this nucleus's calculated couplings with measured ones.", "The gradients are those of the magnetic state, whose order, uneven filling of the orbitals or slight distortion can give a site a gradient or an asymmetry that the structure's symmetry forbids.", "The remaining notes are on the crystal's structure and ground state.", "r²SCAN puts the magnetic metals Cr, Fe and Co too low in energy beside many of their compounds, so one that has been made can seem unstable, most of all where that element is among its competing phases.", "r²SCAN can give a metal moments that are too large, or that the real one lacks, and can choose the wrong order."], "caution": "The crystal's structure or ground state is in some doubt; see the notes after the results.", "values": {"sites": {"Ru": {"isomer_shift_mm_per_s": 0.23, "quadrupole_coupling_mm_per_s": 0.43, "Vzz_1e21_V_per_m2": 5.54, "asymmetry": 0, "Vzz_axis": "along ⟨111⟩", "contact_hyperfine_field_T": null}}}, "structure": {"cell": {"a": 4.648}, "sites": [["Cr", "6f", 0.2579, 0, 0.5], ["Ru", "1a", 0, 0, 0], ["Si", "1b", 0.5, 0.5, 0.5]], "relaxed_in": "r²SCAN", "starting_structure": "a calculated one, made by putting other elements into a structure from the Materials Project or the Crystallography Open Database and relaxing it with the learned potential PET-OMat"}, "ground_state": {"method": "r²SCAN", "program": "dft", "energy_above_hull_meV_per_atom": 209, "magnetic_order": "antiferromagnetic"}, "notes_on_the_results": {"notes": ["At Ru the calculation gives a contact hyperfine field of zero.", "By Löwdin's projections, Ru's d orbitals hold 7.32 electrons, and dxy + dx²−y² − (dxz + dyz)/2 − dz² is +0.12, with z along the axis of Vzz. These counts move charge from anions to cations, so they compare only between sites with like neighbours, and to about 0.03 electron. A positive imbalance makes Vzz more positive, but uneven p orbitals, which aren't counted, often outweigh it.", "The structure's symmetry would allow no gradient at Ru, but the magnetic order, or a distortion too slight to be shown, breaks that symmetry.", "The remaining notes are on the crystal's structure and ground state.", "In its magnetic order, a distortion strains the crystal by up to 0.5% and shifts atoms by up to 0.03 Å, which is averaged out in the structure that is given."]}, "run_times": {"this_property": ["r²SCAN single point with electric field gradients, 2 runs (8 atoms, spin-polarised): 1.9 min (2,000 k-points) and 3.6 min (4,000 k-points) on 16 vCPUs (AMD EPYC).", "r²SCAN single point (8 atoms, 864 k-points, spin-polarised): 59 s on 16 vCPUs (AMD EPYC).", "Together these used 1.7 vCPU-hours."]}}